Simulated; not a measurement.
{"material": "amorphous Si₃₉Ta₃₈Al₁₇Y₆ oxynitride with 17% N", "family": "silicate, aluminate and oxynitride glasses", "design": {"Al": 17, "Mg": 0, "Sr": 0, "La": 0, "Y": 6, "Sc": 0, "Ta": 38, "Ti": 0, "nitrogen": 17}, "nominal_atomic_percent": {"Si": 13.39, "Ta": 13.05, "Al": 5.84, "Y": 2.06, "O": 54.5, "N": 11.16}, "method": "A learned potential (a NEP fitted to r²SCAN) cooled 16 melts of about 399 atoms from 3615 K at 7 K/ps in LAMMPS. Anions were kept from pairing in the melts, and any percentage of N in the name is of the anions. The densities and neighbours are the potential's, at 300 K, over the 16 that stayed amorphous. The mean coordination counts the anions around a cation, which lie within 2.4 Å of Al, 2.1 Å of Si, 2.6 Å of Ta and 3 Å of Y, or 0.1 Å more for nitrogen. The neighbours are counted in the same way. The rest are means over small cells, which the potential quenched faster. r²SCAN in the DFT code relaxed the atoms without spin, in a cell whose volume the potential had set, and HSE06 was run on the result. A gap lies between a cell's highest filled and lowest empty levels at Γ, so tail and defect states count. The formation energy is from the elements' crystals and O₂ and N₂ molecules, with no correction. The quench is many orders of magnitude faster than any real melt's, and the glass has no hydrogen or pores, so a deposited film may be denser or lighter. This composition may crystallise, unmix or lose nitrogen when it is really melted.", "check_against_measurements": {"summary": "This method's density was compared with 56 measurements on bulk silicate, aluminate and oxynitride glasses, of which 23 were new after the potential's last refit. It was 4% low on average and 11% low at worst, in the only glass with Ta, and a change between two glasses was off by 3.7% (root mean square). Only one glass had Ti, and every one with nitrogen also had Mg, Sr, Sc, Y or La. The number density is the same quantity over the known mean mass, so it has the same errors. No deposited film was compared, and nor was any gap, formation energy or coordination number.", "properties": {"density": {"bar": "met", "least_change_taken_as_resolved": "8%"}, "number density": {"bar": "met", "least_change_taken_as_resolved": "8%"}}}, "density_g_per_cm3": {"mean": 4.78, "standard_error": 0.038}, "atoms_per_nm3": {"mean": 70.128, "standard_error": 0.574}, "mean_coordination": {"mean": 4.663, "standard_error": 0.015}, "formation_energy_ev_per_atom": {"mean": -2.642, "standard_error": 0.007}, "r2scan_gap_ev": {"mean": 3.056, "standard_error": 0.064}, "hse06_gap_ev": {"mean": 3.976, "standard_error": 0.07}, "each_glass_density_g_per_cm3": [4.962, 4.73, 4.469, 4.853, 4.616, 4.912, 4.937, 4.864, 4.879, 4.661, 4.868, 4.723, 4.619, 4.848, 4.954, 4.578], "neighbours": {"Al": {"O": {"number": 3.649, "distance_angstrom": 1.797}, "N": {"number": 0.566, "distance_angstrom": 1.887}}, "Si": {"O": {"number": 3.211, "distance_angstrom": 1.635}, "N": {"number": 0.791, "distance_angstrom": 1.717}}, "Ta": {"O": {"number": 3.935, "distance_angstrom": 1.996}, "N": {"number": 1.323, "distance_angstrom": 2.012}}, "Y": {"O": {"number": 5.542, "distance_angstrom": 2.378}, "N": {"number": 0.931, "distance_angstrom": 2.504}}}, "small_cells": {"asked": 6, "relaxed": 6, "with_hse06": 6, "whose_relaxation_ended_early": 0, "with_crystalline_order": 0}, "run_times": ["a learned potential's quench at 7 K/ps in LAMMPS, 4 melts to a run, 4 runs (399 atoms): 3,932 to 4,155 s each on 4 vCPUs (AMD EPYC).", "a learned potential's quench of 6 small cells in LAMMPS (81 atoms): 224 s on 4 vCPUs (AMD EPYC).", "r²SCAN relaxation, 6 runs (79 to 82 atoms): 42 to 120 s each on 16 vCPUs (AMD EPYC, Intel Xeon).", "r²SCAN single point, 6 runs (79 to 82 atoms): 9 to 17 s each on 16 vCPUs (AMD EPYC, Intel Xeon).", "HSE06 single point, 6 runs (79 to 82 atoms): 14 to 33 s each on 16 vCPUs (AMD EPYC, Intel Xeon)."]}